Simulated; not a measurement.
{"property": "segregation of a dopant, solute or vacancy to a planar fault", "host": "Cu", "host_structure": "fcc", "fault": "extrinsic stacking fault on (1 1 1)", "guest": "Co on a site of Cu", "series": ["Guests on sites of Cu at the extrinsic stacking fault on (1 1 1) in fcc Cu"], "definition": "A segregation energy is that of the cell with the guest at a site, less that with it at the reference, 12.4 Å from the fault's middle. A negative one means that the fault binds the guest.", "method": "r²SCAN, with plane waves and PAW, in a fixed periodic cell of 156 sites, in which the faults lie 27 Å apart and the guest 8.8 Å from its images. The learned potential PET-MAD, which knows no charge, relaxed 15 starts, with the guest or its neighbours pushed off each site. r²SCAN relaxed every atom, from each ideal site, keeping each start's symmetry. The plane waves faded out smoothly about a cutoff of 510 eV, with Gaussian smearing of 0.2 eV, and energies are taken to zero width. It was relaxed on 4×4×1 k-points, and its energy is on 7×7×2. The DFT code's search for lower electronic states ran on each final structure, on the coarser mesh, and included magnetic ones. PBEsol and RPBE repeated the main sites as single points on r²SCAN's structures, at 390 and 390 eV. The structures were scaled by 0.997 for PBEsol and 1.027 for RPBE, which brings the pure host to that functional's own volume. There is no spin–orbit coupling, and no vibration or temperature. Neighbours are listed out to 3.08 Å, or to 1.22 times the nearest one's distance if that is more.", "known_errors": "No segregation energy has been checked directly. The changes that they imply in an intrinsic fault's energy missed their check against four measured alloys of Cu and Ag, with 5 to 10% of solute: all fell, as measured, but the median error was 75% (8 mJ/m²), and the three of Cu fell too far. Wider or longer cells, or denser k-meshes, moved the energies of ten substitutional solutes in nonmagnetic elemental metals by 0.005 eV (5%) on average, and at most by 0.02. Larger cells weren't tried in compounds. A search with three times the starts and no symmetry changed one of 13 cases drawn at random, none of them an interstitial, by over 0.01 eV. That was Ni in TiN, by 0.06, which can leave its site in several directions. A metal's expansion is an estimate, corrected by the finer mesh's stress and a guessed stiffness, and can differ by 0.05 Å from its relaxed structure's.", "segregation_energy_on_the_site_nearest_the_fault's_middle_eV": {"r2SCAN": 0.005, "PBEsol": 0.024, "RPBE": 0.017}, "agreement": "A method is within 0.01 of zero, so the sign is unsure. They span 0.019, or 124% of their mean size.", "lowest_site_near_the_fault": {"height_ang": -4.14, "segregation_energy_eV": {"r2SCAN": 0.002, "PBEsol": 0.011, "RPBE": 0.007}}, "sites": [{"height_ang": 0.0, "segregation_energy_eV": {"r2SCAN": 0.005, "PBEsol": 0.024, "RPBE": 0.017}, "r2SCAN": {"without_the_guest": {"stacking": "cubic", "neighbours_ang": "12 Cu at 2.529", "bader_charge_e": 0.0}, "neighbours_ang": "6 Cu at 2.530, 6 Cu at 2.535", "move_off_the_site_ang": 0.0, "bader_charge_e": 0.19, "moment_muB": 1.85, "segregation_on_the_coarser_mesh_eV": -0.002}}, {"height_ang": -2.07, "segregation_energy_eV": {"r2SCAN": 0.105, "PBEsol": 0.038, "RPBE": 0.051}, "r2SCAN": {"without_the_guest": {"stacking": "hexagonal", "neighbours_ang": "12 Cu at 2.530", "bader_charge_e": 0.0}, "neighbours_ang": "3 Cu at 2.520, 6 Cu at 2.528, 3 Cu at 2.559", "move_off_the_site_ang": 0.03, "bader_charge_e": 0.18, "moment_muB": 1.81, "segregation_on_the_coarser_mesh_eV": 0.102}}, {"height_ang": -4.14, "segregation_energy_eV": {"r2SCAN": 0.002, "PBEsol": 0.011, "RPBE": 0.007}, "r2SCAN": {"without_the_guest": {"stacking": "cubic", "neighbours_ang": "9 Cu at 2.528, 3 Cu at 2.532", "bader_charge_e": 0.0}, "neighbours_ang": "12 Cu at 2.532", "move_off_the_site_ang": 0.0, "bader_charge_e": 0.19, "moment_muB": 1.84, "segregation_on_the_coarser_mesh_eV": 0.0}}, {"height_ang": -10.33, "segregation_energy_eV": {"r2SCAN": 0.0}, "r2SCAN": {"without_the_guest": {"stacking": "cubic", "neighbours_ang": "12 Cu at 2.528", "bader_charge_e": 0.0}, "neighbours_ang": "12 Cu at 2.531", "move_off_the_site_ang": 0.0, "bader_charge_e": 0.19, "moment_muB": 1.83, "segregation_on_the_coarser_mesh_eV": -0.001}}, {"height_ang": -12.39, "role": "the reference", "stands_at_eV": 0.0, "r2SCAN": {"without_the_guest": {"stacking": "cubic", "neighbours_ang": "12 Cu at 2.528", "bader_charge_e": 0.0}, "neighbours_ang": "12 Cu at 2.531", "move_off_the_site_ang": 0.0, "bader_charge_e": 0.19, "moment_muB": 1.83}}], "change_in_the_fault's_energy_for_each_percent_of_those_sites_mJ_per_m2": {"about": "It's an estimate for dilute guests spread at random, with no segregation. One part sums the energies on the 5 atomic planes of Cu nearest the fault, and is uncertain by about 0.7, from the reference alone. The other is from the fault's own stress, as each per cent changes the lattice by +0.014%, taken as alike along all axes.", "r2SCAN": 6.3, "its_parts": {"from_the_sites": 6.3, "from_the_lattice": 0.0}}, "relaxation_volume_at_the_reference_from_the_cell's_pressure_r2SCAN_ang3": 0.5, "clean_fault_r2SCAN": {"energy_mJ_per_m2": 52.7, "expansion_along_the_normal_ang": 0.01, "volume_for_each_site_ang3": 11.43}, "perfect_crystal_r2SCAN": {"space_group": "Fm-3m (225)", "unstrained_cell_to_which_the_indices_refer": {"a_ang": 3.576, "b_ang": 3.576, "c_ang": 3.576, "alpha": 90.0, "beta": 90.0, "gamma": 90.0}, "bulk_modulus_at_fixed_shape_and_sites_GPa": 162}, "structures_r2SCAN": {"about": "The atoms are those nearest the guest, in Å from it, with z along the fault's normal.", "cell_ang": [[7.585, -4.379, 0.0], [0.0, 8.759, 0.0], [0.0, 0.0, 26.848]], "at_a_height_of_0.0_ang": ["Co 0.000 0.000 0.000", "Cu 1.265 2.191 0.000", "Cu 2.530 0.000 0.000", "Cu -1.265 -2.191 0.000", "Cu 1.265 -2.191 0.000", "Cu -2.530 0.000 0.000", "Cu -1.265 2.191 0.000", "Cu -1.266 -0.731 -2.071", "Cu 0.000 1.462 -2.071", "Cu -1.266 0.731 2.071", "Cu 1.266 -0.731 -2.071", "Cu 0.000 -1.462 2.071", "Cu 1.266 0.731 2.071", "Cu -2.527 -1.459 2.067", "Cu 2.527 1.459 -2.067", "Cu 2.527 -1.459 2.067", "Cu 0.000 -2.918 -2.067", "Cu 0.000 2.918 2.067", "Cu -2.527 1.459 -2.067", "Cu 0.000 0.000 -4.140", "Cu 0.000 0.000 4.140", "Cu 3.793 2.190 0.000", "Cu 0.000 4.379 0.000", "Cu 3.793 -2.190 0.000", "Cu -1.264 3.651 -2.069", "Cu -2.529 2.920 2.069", "Cu 2.529 -2.920 -2.069", "Cu 1.264 -3.651 2.069"], "at_the_reference": ["Co 0.000 0.000 0.000", "Cu 1.265 0.731 -2.067", "Cu 1.265 2.192 0.000", "Cu 2.531 0.000 0.000", "Cu -1.265 -0.731 2.067", "Cu -1.265 -2.192 0.000", "Cu 1.265 -0.731 2.067", "Cu 0.000 -1.461 -2.067", "Cu 1.265 -2.192 0.000", "Cu -2.531 0.000 0.000", "Cu 0.000 1.461 2.067", "Cu -1.265 0.731 -2.067", "Cu -1.265 2.192 0.000", "Cu 2.527 1.459 2.064", "Cu -2.527 -1.459 -2.064", "Cu 0.000 -2.918 2.064", "Cu 2.527 -1.459 -2.064", "Cu -2.527 1.459 2.064", "Cu 0.000 2.918 -2.064", "Cu 3.793 2.190 0.000", "Cu 0.000 -4.379 0.000", "Cu -3.793 2.190 0.000", "Cu 1.265 0.730 4.130", "Cu 0.000 -1.460 4.130", "Cu 2.530 -2.921 2.066", "Cu -1.264 3.651 2.066", "Cu -1.265 0.730 4.130", "Cu -1.265 -0.730 -4.131", "Cu 1.265 -0.730 -4.131", "Cu 1.264 -3.651 -2.066"]}, "run_times": ["r²SCAN relaxation of the perfect crystal, in the DFT code (1 atoms): 12 s on 8 vCPUs (AMD EPYC).", "r²SCAN relaxation of a fault, with single points of it and of the perfect crystal, in the DFT code (13 atoms): 270 s on 16 vCPUs (AMD EPYC).", "a search of a guest's sites and forms on the learned potential PET-MAD (156 atoms): 89 s on 16 vCPUs (AMD EPYC).", "r²SCAN runs of the wide cell without a guest, in the DFT code, 2 runs (156 atoms): 115 to 492 s each on 16 vCPUs (Intel Xeon).", "r²SCAN relaxation and single point of a guest at one site, in the DFT code, 5 runs (156 atoms): 1,161 to 2,869 s each on 16 vCPUs (AMD EPYC, Intel Xeon).", "PBEsol search for the perfect crystal's volume, in the DFT code (1 atoms): 4 s on 8 vCPUs (AMD EPYC).", "PBEsol single points on r²SCAN's structures, in the DFT code, 4 runs (156 atoms): 560 to 1,901 s each on 16 vCPUs (AMD EPYC, Intel Xeon, Intel Xeon 6975P-C).", "RPBE search for the perfect crystal's volume, in the DFT code (1 atoms): 6 s on 8 vCPUs (AMD EPYC).", "RPBE single points on r²SCAN's structures, in the DFT code, 4 runs (156 atoms): 667 to 1,849 s each on 16 vCPUs (AMD EPYC, AMD EPYC 9755, AMD EPYC 9R45, Intel Xeon)."]}